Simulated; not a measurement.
{"formula": "YBiSe3", "space_group": "P2_1/m", "property": "point defect", "of": {"defect": "Y on Bi's site"}, "method": {"name": "r²SCAN+rVV10 supercell at one k-point, searched from several starting structures in PBEsol, corrected for its size, and set against HSE06's band edges", "program": "VASP 6.6.1, with our DFT code for the band edges and the permittivity, and pydefect 0.10.1 for the correction"}, "notes": ["Charges from +2 to −2 were calculated, in a supercell of 50 atoms whose images lie 10.9 Å apart. There, at one mean-value k-point, away from Γ, VASP relaxed 17 defect structures with PBEsol, and then, with r²SCAN+rVV10, the best at each charge that the defect held. A relaxation stops, often at its first step in the second functional, once it is predicted to gain under 4 meV more in the first or 8 meV in the second, and that gain is counted. One that runs out of steps may have up to 50 meV left. The size correction (after Kumagai and Oba) uses a static permittivity of 12 to 38 by axis.", "An electron that might trap itself beside it wasn't sought. Only the nearest neighbours are listed, so longer bonds may be left out.", "The remaining notes are on the crystal's structure and ground state.", "Without spin–orbit coupling, the gap in r²SCAN+rVV10 of a compound of Pb, Bi or Po can be far wider than the real one, as it is in PbTe and Bi₂Te₃.", "With spin–orbit coupling a gap in r²SCAN+rVV10 is usually too narrow, so it needn't be nearer the real one than the gap without."], "caution": "Some of these results are doubtful; see the notes after them.", "structure": {"cell": {"a": 7.117, "b": 4.118, "c": 10.389, "beta": 100.81}, "sites": [["Y", "2e", 0.235, 0.25, 0.4784], ["Bi", "2e", 0.3505, 0.25, 0.8555], ["Se", "2e", 0.5559, 0.25, 0.3531], ["Se", "2e", 0.748, 0.25, -0.0154], ["Se", "2e", 0.9761, 0.25, 0.6638]], "relaxed_in": "r²SCAN+rVV10", "starting_structure": "a calculated one from the Alexandria database"}, "values": {"host_band_gap_eV": 1.92, "stable_charges": [0], "transition_levels": [], "formation_energy_with_fermi_level_at_valence_band_top_eV": {"+2": 0.27, "0": -0.06}, "formation_energy_with_fermi_level_in_mid_gap_eV": -0.06, "growth_for_these_energies": {"favours_the_defect": "most", "chemical_potentials_from_elements_at_0_K_eV": {"Y": -4.38, "Bi": 0.0}, "in_equilibrium_with": ["the phases into which the crystal would decompose, in its place", "solid Bi₂Se₃ from the Materials Project", "solid Y₂Se₃ from the Materials Project"]}}, "ground_state": {"method": "r²SCAN+rVV10", "program": "our DFT code", "energy_above_hull_meV_per_atom": 36, "magnetic_order": "none"}, "notes_on_the_results": {"notes": ["Aligned by the mean electrostatic potential, HSE06's valence-band top lies 0.17 eV below r²SCAN+rVV10's, and its conduction-band bottom 0.11 eV above r²SCAN+rVV10's, whose gap is 1.64 eV with the supercell's settings. These values leave out spin–orbit coupling, which narrows the ground state's gap by 0.78 eV. Unless it is said below, a deep level stays put while those edges move, so its depth changes by that edge's shift.", "The defect is neutral at every Fermi level, with no level in the gap. No positive state was found to be stable in the gap (though the crossing (+2/0) lies only 0.17 eV inside the valence band).", "At a charge of 0, it has 6 Se at 2.81 to 2.98 Å, where Bi had 6 Se at 2.82 to 3.15 Å.", "At a charge of +2 it or the atoms near it can rearrange, but the best such structure that was found misses being stable by 0.33 eV where it comes nearest: it has 6 Se at 2.82 to 2.95 Å, where Bi had 6 Se at 2.82 to 3.15 Å, and lies 0.5 Å off the site, and 2 Se atoms have moved 0.9 Å off their sites, and two Se have formed a bond of 2.39 Å.", "These energies put the crystal 36 meV per atom above its competing phases of other formulas, so it is taken as level with them, which narrows the chemical potentials' range or fixes them.", "When neutral it costs about nothing, so it mixes freely with the host."], "on_the_method": {"known_error": "This sort of defect wasn't checked systematically, but donors' levels deeper than 0.1 eV were 0.4 eV from measured ones on average, and anion vacancies' 0.6 eV; formation energies were 0.5 eV off for Schottky and Frenkel pairs, nearly all in halides, and a like calculation of neutral oxygen vacancies was 0.8 eV off."}}, "run_times": {"this_property": ["Our DFT code, r²SCAN single point, 2 runs (10 atoms): 10 s (36 k-points) and 18 s (144 k-points) on 4 vCPUs (AMD EPYC).", "Our DFT code, r²SCAN single point with band energies (10 atoms, 36 k-points, bands at 89 k-points): 8 s on 16 vCPUs (AMD EPYC).", "Our DFT code, r²SCAN single point with band energies, 2 runs (10 atoms, 36 k-points): 14 s (bands at 19 k-points) and 16 s (bands at 41 k-points) on 4 vCPUs (AMD EPYC).", "Our DFT code, HSE06 single point with band energies (10 atoms, 36 k-points, bands at 5 k-points): 2.4 min on 16 vCPUs (AMD EPYC).", "Our DFT code, r²SCAN single point with band energies (10 atoms, 72 k-points, bands at 4 k-points): 16 s on 4 vCPUs (AMD EPYC).", "Our DFT code, r²SCAN DFPT Γ-point phonons, permittivity and Born charges with their ground state (10 atoms, 48 k-points, further k-points of its own for the field's response): 1.7 min on 16 vCPUs (AMD EPYC).", "pydefect, finite-size charge corrections, 17 runs: 2 to 6 s each on 4 vCPUs, summing to 54 s.", "Its runs, timed or not, include those on the perfect crystal, and any on an element, but not those behind its hull of competing phases."]}}